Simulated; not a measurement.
{"material": "amorphous LuPO₄ on 4H-SiC", "family": "amorphous insulators on GaN and silicon carbide", "design": {"channel": "4H-SiC", "host": "Lu", "guest": "P", "share": 0.5, "nitrogen": 0}, "what": "one cell of amorphous LuPO₄", "formula": "Lu18O72P18", "method": "Quenched from the melt with the learned potential PET-MAD, which also gave the vibrations, and relaxed with its cell in r²SCAN (our DFT code). The gap with vibrations is from one snapshot, so its difference from the gap at rest is noisy. A gap is at Γ. It passes over one filled level for every 20 anions, and up to as many empty ones that are spread over fewer than ten atoms. The optical permittivity is from r²SCAN in VASP.", "check_against_measurements": {"summary": "Barriers for holes were compared with 18 photoemission values from three groups, mostly of simple oxides on GaN. A change of insulator within one group's values was 0.63 eV off, against 1.03 eV for predicting no change, but among the metal oxides alone it was hardly better than predicting no change. Barriers for electrons failed the same check (1.6 eV off, no better than no change), and oxynitrides, the interface's own dipole and the other properties are unchecked.", "properties": {"barrier for holes": {"bar": "missed, with an error in a change of 0.63 eV, where 0.5 was allowed and predicting no change gives 1.03", "least_change_taken_as_resolved": "0.65 eV"}}, "failed": {"barrier for electrons": "an error in a change of 1.63 eV, against a bar of 0.50 and 1.60 for predicting no change"}}, "known_limit": "Against 12 measured cases on GaN and SiC, ten of this method's conduction edges were within about 0.8 eV, as often high as low. MgO's was about 3 eV too low, and that of an oxide of Al and Ti 1.5 eV too high. So a change in the barrier for electrons between insulators was no better than predicting none.", "caveats": ["By our own rule, a cell is partly crystallised if its cations' strongest Bragg peak is over half a perfect crystal's. Glassy ones have 0.15 to 0.4 of it, and some lie between.", "The hybrid's gaps of these glasses can miss those of real films by about 2 eV either way. Silica's is 9.9 eV against a measured 8.9 (Afanas'ev and Stesmans, 2000), and MgO's barriers on GaN are 2.3 eV for holes and 0.1 for electrons, against a measured 1.2 and 2.8 (Supardan and colleagues, 2019)."], "quench_ps": 14.4, "partly_crystallised": false, "density_g_cm3": 5.068, "optical_permittivity_zz": 2.595, "gap_ev": {"r2scan": 5.139, "hse06": 6.303, "dielectric_dependent_pbe0": 8.409, "dielectric_dependent_pbe0_with_vibrations": 8.193}, "cations": {"Lu": {"anions_around": 6.111, "median_bond_angstrom": 2.214}, "P": {"anions_around": 4.0, "median_bond_angstrom": 1.532}}, "largest_force_left_ev_angstrom": 0.055, "structure_from_learned_potential": {"lattice_angstrom": [[11.583, 0.0, 0.0], [0.0, 11.583, 0.0], [0.0, 0.0, 11.583]], "sites_fractional": [["P", 0.5666, 0.2606, 0.2724], ["Lu", 0.8288, 0.1966, 0.214], ["P", 0.1203, 0.6512, 0.6777], ["O", 0.027, 0.9968, 0.4593], ["Lu", 0.0407, 0.3892, 0.5662], ["O", 0.8281, 0.6646, 0.0383], ["Lu", 0.8216, 0.8506, 0.9732], ["O", 0.298, 0.1584, 0.3984], ["O", 0.8164, 0.0276, 0.9039], ["O", 0.8424, 0.54, 0.276], ["O", 0.8709, 0.7941, 0.5952], ["P", 0.5826, 0.3372, 0.6388], ["O", 0.8269, 0.7817, 0.8052], ["O", 0.4328, 0.5765, 0.0285], ["O", 0.2126, 0.3735, 0.6173], ["O", 0.0665, 0.5753, 0.5879], ["O", 0.1827, 0.5824, 0.7698], ["O", 0.627, 0.7981, 0.0077], ["Lu", 0.6328, 0.0771, 0.4782], ["P", 0.3733, 0.6129, 0.4011], ["Lu", 0.5173, 0.0501, 0.071], ["Lu", 0.7806, 0.4351, 0.7649], ["O", 0.161, 0.0511, 0.6134], ["O", 0.6221, 0.2364, 0.5639], ["P", 0.6305, 0.8113, 0.1414], ["O", 0.0118, 0.7148, 0.7399], ["O", 0.3329, 0.9686, 0.7726], ["Lu", 0.3225, 0.4635, 0.7387], ["P", 0.9839, 0.981, 0.3299], ["O", 0.9821, 0.8495, 0.0714], ["O", 0.2901, 0.9408, 0.4248], ["O", 0.6287, 0.33, 0.7612], ["O", 0.3952, 0.3912, 0.1178], ["O", 0.878, 0.058, 0.3147], ["O", 0.3599, 0.006, 0.9908], ["P", 0.7631, 0.8108, 0.5116], ["O", 0.754, 0.9345, 0.4782], ["P", 0.0725, 0.229, 0.0207], ["O", 0.1826, 0.195, 0.0924], ["P", 0.5609, 0.8671, 0.6684], ["P", 0.3497, 0.0389, 0.3638], ["O", 0.062, 0.1414, 0.9216], ["O", 0.0783, 0.0184, 0.2485], ["O", 0.6873, 0.5907, 0.8748], ["O", 0.8619, 0.4847, 0.9324], ["P", 0.728, 0.1224, 0.9433], ["P", 0.3089, 0.9225, 0.893], ["O", 0.5847, 0.989, 0.6347], ["O", 0.6329, 0.3626, 0.2253], ["O", 0.6354, 0.454, 0.5929], ["O", 0.4962, 0.1976, 0.176], ["P", 0.0777, 0.756, 0.0847], ["O", 0.1813, 0.9232, 0.9247], ["O", 0.0867, 0.6866, 0.9736], ["O", 0.4702, 0.6968, 0.4275], ["O", 0.0141, 0.4407, 0.188], ["O", 0.9668, 0.2169, 0.0987], ["O", 0.6048, 0.0913, 0.9098], ["O", 0.3668, 0.8048, 0.91], ["O", 0.6887, 0.5002, 0.0666], ["O", 0.3211, 0.4265, 0.916], ["Lu", 0.5372, 0.614, 0.5823], ["O", 0.0837, 0.3485, 0.9673], ["O", 0.4577, 0.5908, 0.7411], ["Lu", 0.1901, 0.9911, 0.1022], ["P", 0.7623, 0.5633, 0.9812], ["Lu", 0.5457, 0.5216, 0.1795], ["O", 0.8333, 0.5983, 0.6813], ["O", 0.4783, 0.0386, 0.3947], ["O", 0.6591, 0.1759, 0.3179], ["O", 0.2355, 0.3759, 0.3325], ["O", 0.0182, 0.4801, 0.3932], ["O", 0.6192, 0.6955, 0.2028], ["Lu", 0.3075, 0.2524, 0.2222], ["P", 0.0493, 0.0901, 0.5576], ["Lu", 0.5069, 0.693, 0.8877], ["O", 0.474, 0.3002, 0.3569], ["O", 0.2484, 0.6532, 0.4014], ["O", 0.5453, 0.9036, 0.177], ["O", 0.6541, 0.7793, 0.5926], ["O", 0.3315, 0.0411, 0.229], ["O", 0.3899, 0.5186, 0.4999], ["O", 0.9552, 0.8538, 0.3258], ["O", 0.9487, 0.0781, 0.6432], ["O", 0.4491, 0.8162, 0.6232], ["O", 0.7561, 0.8564, 0.1607], ["Lu", 0.1727, 0.5367, 0.2769], ["Lu", 0.9321, 0.1728, 0.7966], ["Lu", 0.277, 0.9059, 0.6071], ["P", 0.881, 0.7155, 0.7088], ["O", 0.0528, 0.2105, 0.5065], ["O", 0.9245, 0.3376, 0.7073], ["O", 0.2241, 0.5189, 0.0884], ["O", 0.782, 0.2326, 0.8931], ["O", 0.8783, 0.332, 0.3231], ["O", 0.391, 0.5555, 0.2825], ["Lu", 0.0342, 0.516, 0.0188], ["Lu", 0.3285, 0.327, 0.4853], ["O", 0.4489, 0.3431, 0.6387], ["O", 0.7206, 0.1232, 0.0778], ["Lu", 0.8569, 0.721, 0.2477], ["O", 0.7659, 0.722, 0.4187], ["P", 0.9327, 0.4474, 0.2955], ["P", 0.3394, 0.4787, 0.0342], ["O", 0.5877, 0.8325, 0.7895], ["O", 0.1906, 0.752, 0.6338], ["O", 0.0341, 0.6639, 0.177], ["O", 0.187, 0.8085, 0.1335]]}, "structure_after_r2scan": {"lattice_angstrom": [[11.216, -0.008, -0.095], [-0.008, 12.245, 0.104], [-0.095, 0.104, 11.593]], "sites_fractional": [["P", 0.5726, 0.2591, 0.2487], ["Lu", 0.8208, 0.2107, 0.2045], ["P", 0.1015, 0.6609, 0.6542], ["O", 0.0254, 0.0263, 0.4707], ["Lu", 0.0593, 0.3998, 0.5554], ["O", 0.8653, 0.6277, 0.0053], ["Lu", 0.8319, 0.8093, 0.9947], ["O", 0.3371, 0.1733, 0.3853], ["O", 0.8135, 0.976, 0.9678], ["O", 0.85, 0.5598, 0.2965], ["O", 0.8616, 0.819, 0.6075], ["P", 0.6031, 0.337, 0.6377], ["O", 0.8093, 0.7801, 0.8123], ["O", 0.4432, 0.5644, 0.0207], ["O", 0.2403, 0.3921, 0.5911], ["O", 0.0408, 0.5851, 0.5708], ["O", 0.1893, 0.6011, 0.7334], ["O", 0.6329, 0.7547, 0.0121], ["Lu", 0.6384, 0.0862, 0.4801], ["P", 0.3908, 0.5986, 0.406], ["Lu", 0.5057, 0.0191, 0.1078], ["Lu", 0.7947, 0.4658, 0.7354], ["O", 0.1413, 0.0732, 0.6387], ["O", 0.5969, 0.2492, 0.5455], ["P", 0.6242, 0.7662, 0.1464], ["O", 0.9891, 0.6945, 0.74], ["O", 0.3071, 0.9554, 0.7863], ["Lu", 0.3398, 0.4866, 0.7138], ["P", 0.9751, 0.0074, 0.3432], ["O", 0.9829, 0.8219, 0.1167], ["O", 0.2796, 0.9801, 0.4415], ["O", 0.6954, 0.3088, 0.7341], ["O", 0.3933, 0.3812, 0.0909], ["O", 0.8695, 0.0849, 0.3274], ["O", 0.3505, 0.9821, 0.0045], ["P", 0.7526, 0.8309, 0.5154], ["O", 0.75, 0.9458, 0.4739], ["P", 0.0663, 0.2349, 0.0082], ["O", 0.1761, 0.1786, 0.0732], ["P", 0.5409, 0.8871, 0.6632], ["P", 0.3579, 0.0487, 0.3656], ["O", 0.0345, 0.1769, 0.8962], ["O", 0.0703, 0.0338, 0.256], ["O", 0.6912, 0.5704, 0.8663], ["O", 0.8611, 0.4517, 0.9181], ["P", 0.72, 0.0664, 0.9764], ["P", 0.2914, 0.9081, 0.9071], ["O", 0.5856, 0.0013, 0.6389], ["O", 0.6522, 0.3227, 0.167], ["O", 0.6562, 0.4497, 0.5925], ["O", 0.4837, 0.1865, 0.1809], ["P", 0.098, 0.7493, 0.1244], ["O", 0.16, 0.9132, 0.9419], ["O", 0.1035, 0.6828, 0.0159], ["O", 0.4764, 0.6903, 0.4348], ["O", 0.0048, 0.4661, 0.175], ["O", 0.9619, 0.2265, 0.0911], ["O", 0.5942, 0.0264, 0.9459], ["O", 0.3493, 0.7943, 0.9165], ["O", 0.7045, 0.5003, 0.0707], ["O", 0.3129, 0.4517, 0.8927], ["Lu", 0.581, 0.6181, 0.5744], ["O", 0.0993, 0.3528, 0.981], ["O", 0.4776, 0.6097, 0.7206], ["Lu", 0.1787, 0.9874, 0.1117], ["P", 0.7731, 0.5392, 0.9693], ["Lu", 0.5485, 0.4919, 0.173], ["O", 0.7883, 0.6329, 0.6589], ["O", 0.4912, 0.0256, 0.3853], ["O", 0.6549, 0.1879, 0.3246], ["O", 0.2503, 0.3668, 0.3214], ["O", 0.0318, 0.4664, 0.381], ["O", 0.5936, 0.6602, 0.2056], ["Lu", 0.3014, 0.2513, 0.2021], ["P", 0.0379, 0.1171, 0.5669], ["Lu", 0.5015, 0.6989, 0.8811], ["O", 0.4992, 0.3436, 0.3136], ["O", 0.2582, 0.616, 0.4236], ["O", 0.545, 0.8618, 0.1744], ["O", 0.6364, 0.8039, 0.5875], ["O", 0.3284, 0.0373, 0.2331], ["O", 0.436, 0.5049, 0.4933], ["O", 0.9454, 0.887, 0.3489], ["O", 0.9203, 0.1174, 0.6345], ["O", 0.4238, 0.8601, 0.6064], ["O", 0.7568, 0.7975, 0.1742], ["Lu", 0.1891, 0.526, 0.2741], ["Lu", 0.889, 0.2132, 0.7818], ["Lu", 0.2431, 0.9223, 0.6158], ["P", 0.8584, 0.7293, 0.7084], ["O", 0.0579, 0.228, 0.5102], ["O", 0.9394, 0.3679, 0.6965], ["O", 0.2299, 0.5146, 0.0826], ["O", 0.761, 0.1645, 0.9054], ["O", 0.8648, 0.3538, 0.3014], ["O", 0.3976, 0.5547, 0.2819], ["Lu", 0.0392, 0.5161, 0.004], ["Lu", 0.3633, 0.3342, 0.4689], ["O", 0.4749, 0.3565, 0.6739], ["O", 0.7069, 0.0954, 0.1071], ["Lu", 0.8922, 0.7336, 0.2866], ["O", 0.7624, 0.7391, 0.4326], ["P", 0.9303, 0.4606, 0.2879], ["P", 0.3413, 0.4778, 0.0172], ["O", 0.561, 0.8394, 0.7815], ["O", 0.1442, 0.7711, 0.611], ["O", 0.0712, 0.673, 0.2314], ["O", 0.2049, 0.8183, 0.1561]]}, "run_times": ["r²SCAN and HSE06 on the channel's crystal in our DFT code (8 atoms): 8 s on 16 vCPUs (Intel Xeon).", "melt, quench and vibrations of the glass with PET-MAD, 6 runs (108 atoms): 1,271 to 2,222 s each on 4 vCPUs (AMD EPYC, Intel Xeon).", "r²SCAN relaxation of the glass in our DFT code, 6 runs (108 atoms): 441 to 1,152 s each on 16 vCPUs (AMD EPYC, Intel Xeon).", "levels of the glass in our DFT code, once with HSE06 and twice with dielectric-dependent PBE0, 6 runs (108 atoms): 359 to 1,493 s each on 16 vCPUs (AMD EPYC, Intel Xeon).", "melt and quench of the insulator on the channel with PET-MAD, 10 runs (276 atoms): 870 to 1,468 s each on 16 vCPUs (AMD EPYC, Intel Xeon).", "r²SCAN relaxation of the stack in our DFT code, 10 runs (372 atoms): 247 to 633 s each on 16 vCPUs (AMD EPYC, Intel Xeon)."]}